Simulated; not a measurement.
{"formula": "Ba2CaBiO5", "space_group": "Cmc2_1", "property": "Bader charges", "method": {"name": "r²SCAN, with Bader's analysis of the density", "program": "our DFT code", "known_error": "In our tests on over 100 crystals, our DFT code's and VASP's mean charges of an element differed by 0.01 e in the median, and by about 0.3 e at most, in perchlorates, where our DFT code's match a calculation with all the electrons."}, "notes": ["Sites are numbered by element in the order of the structure's list, and are given only where an element's atoms differ by 0.05 e or more.", "A Bader charge is not an oxidation state: in a salt it's usually smaller, and in an alloy it also counts how the atoms share the space.", "Our own script averages the atoms' charges, and gives any maximum of the density on a bond between two like atoms of a non-metal or metalloid to those atoms.", "Electrons between the atoms, as in an electride, count as an atom's unless the density has a maximum there.", "The values leave out spin–orbit coupling."], "caution": "The crystal's structure or ground state is in some doubt; see the notes after the results.", "structure": {"cell": {"a": 3.8, "b": 14.558, "c": 11.362}, "sites": [["Ba", "4a", 0, 0.1104, 0], ["Ba", "4a", 0, 0.1479, 0.4017], ["Ca", "4a", 0, 0.222, 0.6765], ["Bi", "4a", 0, 0.4682, 0.2284], ["O", "4a", 0, 0.0558, 0.6451], ["O", "4a", 0, 0.279, 0.0405], ["O", "4a", 0, 0.3234, 0.3054], ["O", "4a", 0, 0.3808, 0.689], ["O", "4a", 0, 0.4916, 0.9042]], "relaxed_in": "r²SCAN", "starting_structure": "a calculated one from the Alexandria database"}, "values": {"mean_charges_e": {"Ba": 1.53, "Ca": 1.56, "Bi": 2.05, "O": -1.33}, "charges_of_unlike_sites_e": {"O1": -1.21, "O2": -1.47, "O3": -1.37, "O4": -1.36, "O5": -1.27}, "mean_basin_volumes_Å3": {"Ba": 23.9, "Ca": 12.3, "Bi": 17.2, "O": 16.0}}, "ground_state": {"method": "r²SCAN", "program": "our DFT code", "energy_above_hull_meV_per_atom": 113, "magnetic_order": "none"}, "notes_on_the_results": {"notes": ["The remaining notes are on the crystal's structure and ground state.", "By the formula's charges, its Bi has a partly filled s shell, so in the real crystal those ions may split into two valences and open a gap. In our tests BaBiO₃, SrBiO₃ and BiO₂ were metals with one Bi site, but had gaps in lower forms with two."]}, "run_times": {"this_property": ["Our DFT code, r²SCAN single point with Bader charges (18 atoms, 324 k-points): 28 s on 16 vCPUs (AMD EPYC)."]}}